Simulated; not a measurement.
{"property": "how strain changes a point defect's energies", "host": "bcc Mo", "formula": "Mo", "defect": "Pd on a site of Mo", "symbol": "Pd_Mo", "method": "Plane-wave PAW DFT, in a supercell of 128 sites with 6×6×6 k-points, Methfessel–Paxton smearing of 0.2 eV and the defect's own symmetry, at 0 K and without vibrations, dispersion or spin–orbit coupling. It started on that site and was rattled and relaxed, and no other site was searched. PBEsol relaxed the atoms to 0.005 eV/Å without strain, and to 0.01 at each strain of the series. r²SCAN and RPBE each moved the atoms again, without strain. Each method has its own lattice and elastic constants, and its cutoff's middle is 390 eV in PBEsol, 450 eV in r²SCAN and 390 eV in RPBE. Each relaxed cell was searched for lower electronic states of that symmetry. A strained one starts from the unstrained structure and magnetic order, so another form may come lower under strain. Dipoles come from the stress less the perfect supercell's, averaged over the defect's own symmetry.", "known_error": "On about 4×4×4 k-points the main method (PBEsol, or RPBE in Fe, Co and Ni) missed 63 measured volumes of solutes and vacancies in elemental metals by just over 25% of their mean size on average, with every clear sign right, which narrowly fails a mark that was set beforehand. It was worst in iron and for both vacancies that were checked, whose contractions came out about twice the measured ones. No compound was checked. The series' departures from straight lines depend on the k-mesh, and are unsure.", "definitions": "Strain and stress are positive in tension. The conventional cell's a lies along x and its b in the plane of x and y, and tensors are listed as xx, yy, zz, yz, xz and xy. The elastic dipole is minus the formation energy's slope in the strain, with the atoms' chemical potentials fixed. The relaxation volume is that energy's slope in the pressure, where 1 Å³ is 6.24 meV/GPa. It's the crystal's change of volume at a fixed number of sites. An atom's listed neighbours are only its nearest, and may leave out bonds that are over about a tenth longer. Under biaxial strain the crystal is a film on the named plane with a free face, and under uniaxial stress a bar along the named direction with free sides, both by linear elasticity.", "notes": [], "host_crystal": {"space_group": "Im-3m", "a_b_c_Å": {"PBEsol": [3.13, 3.13, 3.13], "r²SCAN": [3.151, 3.151, 3.151], "RPBE": [3.175, 3.175, 3.175]}, "volume_per_atom_Å3": {"PBEsol": 15.33, "r²SCAN": 15.64, "RPBE": 16.0}, "bulk_modulus_GPa": {"PBEsol": 280, "r²SCAN": 272, "RPBE": 249}, "elastic_constants_in_PBEsol_GPa": {"C11": 498, "C12": 171, "C44": 106}}, "structure_in_PBEsol": {"point_group_within_0.04_Å": "m-3m", "in_words": "One Pd has 8 Mo at 2.76 Å and 6 Mo at 3.08 Å, and lies on a site of Mo, which in the perfect crystal has 8 neighbours at a mean 2.71 Å.", "nearest_atoms_Å": ["Pd 0.00 0.00 0.00", "Mo 1.59 1.59 -1.59", "Mo -1.59 -1.59 -1.59", "Mo -1.59 -1.59 1.59", "Mo -1.59 1.59 -1.59", "Mo 1.59 1.59 1.59", "Mo 1.59 -1.59 -1.59", "Mo 1.59 -1.59 1.59", "Mo -1.59 1.59 1.59", "Mo 3.08 0.00 0.00", "Mo -3.08 0.00 0.00", "Mo 0.00 3.08 0.00", "Mo 0.00 0.00 3.08", "Mo 0.00 -3.08 0.00", "Mo 0.00 0.00 -3.08"]}, "Bader_charges_and_volumes_in_PBEsol": "Pd -0.82 e and 16.6 Å³", "elastic_dipole_eV": {"PBEsol": [-1.1, -1.1, -1.1, 0.0, 0.0, 0.0], "r²SCAN": [-1.2, -1.2, -1.2, 0.0, 0.0, 0.0], "RPBE": [-0.3, -0.3, -0.3, 0.0, 0.0, 0.0]}, "relaxation_volume_Å3": {"PBEsol": -0.6, "r²SCAN": -0.7, "RPBE": -0.2}, "slopes_of_the_formation_energy": {"meV_per_%_of_biaxial_strain": {"(1 1 0)": {"PBEsol": 12, "r²SCAN": 13, "RPBE": 3}}, "meV_per_%_of_strain_under_uniaxial_stress": {"[1 0 0]": {"PBEsol": 5, "r²SCAN": 6, "RPBE": 2}}}, "agreement_of_the_methods": "Each of the defect's volumes and slopes has 3 methods. Of the 1 that aren't close to zero, they agree on every sign, and their range is a median 74% of the largest size.", "series_in_PBEsol": {"hydrostatic_pressure": {"volume_change_%": [-1.5, 0.0, 1.5], "pressure_GPa": [4.34, 0.0, -4.06], "defect": {"change_in_formation_energy_meV": [-18, 0, 14], "mean_distance_from_Pd_to_its_14_nearest_Mo_Å": [2.882, 2.897, 2.911]}}, "biaxial_strain_on_(1 1 0)": {"strain_%": [-2.0, -1.0, 0.0, 1.0, 2.0], "stress_GPa": [-10.17, -4.84, 0.0, 4.36, 8.28], "volume_change_per_unit_strain": 1.09, "defect": {"change_in_formation_energy_meV": [-32, -14, 0, 9, 10], "mean_distance_from_Pd_to_its_14_nearest_Mo_Å": [2.875, 2.886, 2.897, 2.908, 2.919]}}, "uniaxial_stress_along_[1 0 0]": {"strain_%": [-1.0, 0.0, 1.0], "stress_GPa": [-4.2, 0.0, 4.0], "volume_change_per_unit_strain": 0.49, "defect": {"change_in_formation_energy_meV": [-12, 0, -2], "mean_distance_from_Pd_to_its_14_nearest_Mo_Å": [2.892, 2.897, 2.902]}}}, "run_times": ["PBEsol relaxation, in the DFT code (128 atoms): 75 s on 32 vCPUs (AMD EPYC).", "PBEsol relaxation and search for lower states of the perfect supercell, in the DFT code (128 atoms): 113 s on 32 vCPUs (AMD EPYC).", "PBEsol relaxation and search for lower states, in the DFT code (128 atoms): 678 s on 32 vCPUs (AMD EPYC).", "PBEsol relaxations and searches for lower states under strain of the perfect supercell, in the DFT code, 3 runs (128 atoms): 189 to 1,262 s each on 32 vCPUs (AMD EPYC).", "PBEsol relaxations and searches for lower states under strain, in the DFT code, 3 runs (128 atoms): 1,091 to 3,644 s each on 32 vCPUs (AMD EPYC).", "r²SCAN relaxation and search for lower states of the perfect supercell, in the DFT code (128 atoms): 97 s on 32 vCPUs (AMD EPYC).", "r²SCAN relaxation and search for lower states, in the DFT code (128 atoms): 590 s on 32 vCPUs (AMD EPYC).", "RPBE relaxation and search for lower states of the perfect supercell, in the DFT code (128 atoms): 63 s on 32 vCPUs (AMD EPYC).", "RPBE relaxation and search for lower states, in the DFT code (128 atoms): 345 s on 32 vCPUs (AMD EPYC)."]}